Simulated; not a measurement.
{"formula": "MnFeCo2", "space_group": "P4/mmm", "property": "surface energy and work function", "of": {"face": "(0 0 1)", "terminations": ["Co, with Fe at 1.38 Å beneath it as cut", "Mn, with Co at 1.48 Å beneath it as cut"]}, "method": {"name": "r²SCAN on a slab", "program": "dft", "known_error": "In our r²SCAN tests on four faces of Fe and Ni, work functions were 0.25 to 1.0 eV too low, and Fe's mean surface energy matched measurement; other magnets' are untested."}, "notes": ["The slab was started in the crystal's magnetic order, and no other was tried at the face.", "The surface stress is rough: in our test on one face of a metal, it went from 0.8 to 1.9 N/m with the mesh and the thickness.", "The moments are sizes, for each element's outermost atoms, however deep those lie. Each is within a sphere whose radius is about 0.4 of its atom's shortest bond, so a change in that bond at the face changes the value by that alone.", "The cut breaks 49.4 Mn–Co (2.50 Å) and 12.4 Mn–Fe (2.85 Å) bonds per nm², for the two new faces together.", "The slab's two sides differ, so its energy and stress are their means, and any pair of numbers is in the order of the terminations.", "The slab is bare and stoichiometric. A learned potential (PET-OMat) chose its cut and starting positions, from which r²SCAN relaxed it, with its middle held. A reconstruction may have been missed, and no other thickness was tried.", "The remaining notes are on the crystal's structure and ground state.", "r²SCAN puts the magnetic metals Cr, Fe and Co too low in energy beside many of their compounds, so one that has been made can seem unstable, most of all where that element is among its competing phases.", "r²SCAN can give a metal moments that are too large, or that the real one lacks, and can choose the wrong order."], "structure": {"cell": {"a": 2.845, "c": 5.706}, "sites": [["Mn", "1a", 0, 0, 0], ["Fe", "1b", 0, 0, 0.5], ["Co", "2h", 0.5, 0.5, 0.2588]], "relaxed_in": "r²SCAN", "starting_structure": "a guess, made by putting other elements into another crystal's structure, and relaxing or resizing it with learned potentials", "slab": {"atoms": 12, "thickness_A": 17.1, "surface_cell": {"a": 2.84, "b": 2.84, "gamma": 90.0}}}, "values": {"mean_surface_energy_J_per_m2": 2.35, "work_function_eV": [4.01, 3.83], "mean_tensile_surface_stress_averaged_over_directions_N_per_m": 2.1, "outer_atoms_move_out_from_slab_middle_A": [{"Co": -0.04}, {"Mn": 0.01}], "moment_within_spheres_of_topmost_atoms_μB": [{"Co": 2.0, "Fe": 2.91, "Mn": 3.24}, {"Co": 1.71, "Fe": 2.97, "Mn": 3.8}], "their_moment_within_spheres_in_the_crystal_μB": [{"Co": 1.74, "Fe": 2.96, "Mn": 3.25}, {"Co": 1.74, "Fe": 2.96, "Mn": 3.25}]}, "ground_state": {"method": "r²SCAN", "program": "dft", "energy_above_hull_meV_per_atom": 19, "magnetic_order": "ferromagnetic"}, "run_times": {"this_property": ["The learned potential PET-OMat, first guess at the structure, which DFT may not use (4 atoms): 8 s on 4 vCPUs (AMD EPYC).", "The learned potential PET-OMat, screening and relaxations of candidate slabs, 3 runs (at most 96 atoms): from 22 s (1 face) to 96 s (14 faces) on 16 vCPUs (AMD EPYC), summing to 2.8 min.", "r²SCAN relaxation in a fixed cell, 4 runs (spin-polarised, cell with vacuum): from 24 s (12 atoms, 169 k-points, 4 steps) to 1.8 min (20 atoms, 78 k-points, 5 steps) on 16 vCPUs (AMD EPYC), summing to 4.8 min.", "r²SCAN single point, 5 runs (spin-polarised): from 28 s (12 atoms, 361 k-points, cell with vacuum) to 2.0 min (40 atoms, 95 k-points, cell with vacuum) on 16 vCPUs (AMD EPYC), summing to 5.4 min.", "r²SCAN single point, 3 runs (4 atoms, spin-polarised): from 30 s (4,332 k-points) to 51 s (4,446 k-points) on 4 vCPUs (AMD EPYC), summing to 2.1 min.", "Together these used 3.6 vCPU-hours.", "These runs were for 4 cuts of its faces together."]}}